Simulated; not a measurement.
{"formula": "Zn2Ti3O8", "space_group": "P4_332", "property": "surface energy and band edges", "of": {"face": "(2 1 0)", "termination": "O (out of TiO), with O at 0.27 Å, Zn at 0.62 Å, TiO3 at 0.94 Å, Ti (out of TiO) at 1.10 Å and 3 O at 1.19 Å beneath it as cut"}, "method": {"name": "r²SCAN on a slab, with HSE06 for the band edges that are marked so", "program": "dft", "known_error": "In our tests on ten faces, ionisation energies were on average 0.4 eV off in HSE06 and 0.8 in r²SCAN, and up to 1.1 and 1.7 too low (MgO), and seven faces' affinities 0.3 and 0.4 eV off on average, and up to 0.9 and 1.2; the surface energy is untested."}, "notes": ["The band edges are the crystal's own, and leave out the face's states in the gap.", "The cut isn't flat, but goes round some atoms.", "The cut breaks 7.7 Ti–O (1.86 to 2.06 Å) and 5.1 Zn–O (1.95 to 1.96 Å) bonds per nm², for the two new faces together.", "The slab is bare and stoichiometric. A learned potential (PET-OMat) chose its cut and starting positions, from which r²SCAN relaxed it, with its middle held. A reconstruction may have been missed.", "The remaining notes are on the crystal's structure and ground state.", "In a wide-gap oxide of Ti, V, Nb, Ta, Mo or W, the gap in r²SCAN is typically 0 to 15% below the measured edge of absorption, by our tests."], "caution": "The crystal's structure or ground state is in some doubt; see the notes after the results.", "structure": {"cell": {"a": 8.375}, "sites": [["Zn", "8c", 0.2565, 0.2565, 0.2565], ["Ti", "12d", 0.125, 0.3628, 0.8872], ["O", "8c", 0.3916, 0.3916, 0.3916], ["O", "24e", 0.1071, 0.1397, 0.3911]], "relaxed_in": "r²SCAN", "starting_structure": "a calculated one from the Open Quantum Materials Database", "slab": {"atoms": 260, "thickness_A": 18.7, "surface_cell": {"a": 8.38, "b": 18.73, "gamma": 90.0}}}, "values": {"surface_energy_J_per_m2": 1.11, "ionisation_energy_eV": 7.89, "electron_affinity_eV": 4.75, "ionisation_energy_hse06_eV": 8.71, "electron_affinity_hse06_eV": 4.3, "gap_at_face_eV": 2.03, "filled_surface_states_above_valence_top_eV": 1.1, "tensile_surface_stress_averaged_over_directions_N_per_m": -0.2, "outer_atoms_move_out_from_slab_middle_A": {"O": 0.12}}, "ground_state": {"method": "r²SCAN", "program": "dft", "energy_above_hull_meV_per_atom": 0, "magnetic_order": "none"}, "notes_on_the_results": {"notes": ["Another cut of this face gives 1.23 J/m².", "The remaining notes are on the crystal's structure and ground state.", "Learned potentials relaxed some other structures of this formula and put them higher, and DFT didn't calculate them, so one may still be lower."]}, "run_times": {"this_property": ["The learned potential PET-OMat, first guess at the structure, which DFT may not use (52 atoms): 14 s on 4 vCPUs (AMD EPYC).", "The learned potential PET-OMat, screening and relaxations of candidate slabs, 5 runs: from 10 s (at most 128 atoms) to 8.6 min (at most 200 atoms, 3 faces) on 16 vCPUs (AMD EPYC), summing to 20 min.", "r²SCAN relaxation in a fixed cell, 8 runs (cell with vacuum): from 77 s (104 atoms, 4 k-points, 8 steps) to 3.5 min (260 atoms, 2 k-points, 8 steps) on 16 vCPUs (AMD EPYC), summing to 16 min.", "r²SCAN single point, 12 runs (cell with vacuum): from 31 s (104 atoms, 4 k-points) to 5.5 min (260 atoms, 6 k-points) on 16 vCPUs, summing to 25 min.", "r²SCAN single point, 3 runs (52 atoms): from 16 s (3×3×3 k-mesh) to 73 s (42 k-points) on 4 vCPUs (AMD EPYC), summing to 2.0 min.", "r²SCAN single point with band energies, 4 runs (cell with vacuum): from 4.2 min (156 atoms, 6 k-points, bands at 14 k-points) to 11 min (260 atoms, 6 k-points, bands at 10 k-points) on 16 vCPUs (AMD EPYC), summing to 29 min.", "r²SCAN single point with band energies (52 atoms, 3×3×3 k-mesh, bands at 1 k-point): 15 s on 4 vCPUs (AMD EPYC).", "HSE06 single point with band energies (52 atoms, 3×3×3 k-mesh, bands at 1 k-point): 82 s on 32 vCPUs (AMD EPYC).", "HSE06 single point, 4 runs (cell with vacuum): from 28 min (104 atoms, 4 k-points) to 2.1 h (156 atoms, 2 k-points) on 32 vCPUs (AMD EPYC), summing to 4.7 h.", "Together these used 176 vCPU-hours.", "These runs were for 4 cuts of its faces together."]}}